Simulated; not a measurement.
{"formula": "MgSe", "space_group": "R3m", "property": "band gap", "method": {"name": "HSE06, without phonons or spin–orbit coupling, but for the values that name the coupling", "program": "dft", "known_error": "In our tests on 150 semiconductors to which it gave 1 to 4 eV, HSE06 missed the measured gap by 0.3 eV on average, and was up to about 1 eV too narrow in ionic ones."}, "notes": ["The change that spin–orbit coupling makes to the gap is from HSE06 made self-consistent with it.", "In our tests on 16 gaps under 4 eV, HSE06 with the coupling was 0.2 eV narrower than measured on average, and it can be 1 eV narrower in an ionic crystal."], "values": {"band_gap_eV": 3.68, "gap_type": "direct", "valence_top_at": "Γ", "conduction_bottom_at": "Γ", "least_direct_gap_eV": 3.68, "band_gap_with_spin_orbit_eV": 3.55, "least_direct_gap_with_spin_orbit_eV": 3.55}, "measured": ["Measured on MgSe (zinc blende, F-43m): band gap 4.05 eV (300 K).", "Measured on MgSe (zincblende, F-43m): band gap 4.0 eV."], "structure": {"cell": {"a": 4.202, "c": 30.66}, "sites": [["Mg", "3a", 0, 0, 0], ["Mg", "3a", 0, 0, 0.2218], ["Mg", "3a", 0, 0, 0.4443], ["Se", "3a", 0, 0, 0.0838], ["Se", "3a", 0, 0, 0.3058], ["Se", "3a", 0, 0, 0.5281]], "relaxed_in": "r²SCAN+rVV10", "starting_structure": "a calculated one from the Alexandria database"}, "ground_state": {"method": "r²SCAN+rVV10", "program": "dft", "energy_above_hull_meV_per_atom": 20, "band_gap_eV": 3.33, "magnetic_order": "none"}, "notes_on_the_results": {"notes": ["The remaining notes are on the crystal's structure and ground state.", "The crystal lies 20 meV per atom above another structure of this formula, a measured one (COD 9008673) in space group Fm-3m."]}, "run_times": {"this_property": ["HSE06 single point with band energies (6 atoms, 49 k-points, bands at 2 k-points): 13 s on 16 vCPUs (AMD EPYC).", "r²SCAN+SOC single point with band energies (6 atoms, 49 k-points, with a search for the band edges over many further k-points): 9 s on 16 vCPUs (AMD EPYC).", "HSE06+SOC single point (6 atoms, 49 k-points): 47 s on 16 vCPUs (AMD EPYC).", "r²SCAN single point, 2 runs (6 atoms): 6 s (100 k-points) and 9 s (338 k-points) on 4 vCPUs (AMD EPYC).", "r²SCAN single point with band energies, 2 runs (6 atoms, 100 k-points): 5 s (bands at 3 k-points) and 9 s (bands at 59 k-points) on 4 vCPUs (AMD EPYC).", "Together these used 20 vCPU-minutes."]}}